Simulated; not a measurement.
{"formula": "FeSO4·H2O", "space_group": "C2/c", "property": "the elastic constants, and the bulk, shear and Young's moduli", "method": {"name": "small strains, starting from the crystal as relaxed in PBEsol", "program": "our DFT code", "run_in": "PBEsol", "as_run": ["Our DFT code strained the relaxed crystal, in PBEsol."], "by_quantity": ["bulk modulus: PBEsol, Hill's mean"], "in_general": "The cell is strained slightly along each independent direction, its atoms are relaxed, and the elastic constants are read from the stresses, in the ground state's own method and magnetic order. The moduli are Hill's means for a dense polycrystal at 0 K. They say how a perfect crystal gives at first, and nothing of when it yields or breaks. Our DFT code, VASP or ABINIT gives the forces and stresses, and our own scripts fit the constants to them. Outside our DFT code they also relax the atoms, and they correct VASP's stress for its cutoff."}, "notes": ["Our DFT code strained the relaxed crystal, in PBEsol."], "structure": {"cell": {"a": 6.823, "b": 7.774, "c": 7.573, "beta": 115.52}, "sites": [["Fe", "4c", 0.25, 0.25, 0], ["H", "8f", 0.0921, 0.0392, 0.7077], ["S", "4e", 0, 0.4154, 0.25], ["O", "4e", 0, 0.8863, 0.25], ["O", "8f", 0.0145, 0.3081, 0.0954], ["O", "8f", 0.1981, 0.4707, 0.8371]], "relaxed_in": "PBEsol", "starting_structure": "a measured one from the Crystallography Open Database"}, "values": {"bulk_modulus_in_GPa": 52, "shear_modulus_in_GPa": 26, "Young's_modulus_in_GPa": 68}, "notes_on_the_results": {"notes": ["Elastic constants in GPa (atoms relaxed under strains of about 1%, x along a and y in the plane of a and b): C₁₁ = 136, C₁₂ = 60.5, C₁₃ = 33.6, C₂₂ = 71.1, C₂₃ = 25.9, C₃₃ = 70.0, C₄₄ = 25.2, C₅₅ = 33.5, C₆₆ = 29.7, C₁₅ = −24.4, C₂₅ = −7.6, C₃₅ = −5.4, C₄₆ = 2.5.", "A polycrystal, by Hill's mean: bulk modulus 52.0 GPa, shear modulus 26.3 GPa, Young's modulus 67.6 GPa, Poisson's ratio 0.28."]}, "run_times": {"this_calculation": ["Our DFT code, PBEsol relaxation in a fixed cell for the elastic constants, 9 runs (36 atoms, 294 k-points, spin-polarised): from 3.1 min (6 steps) to 17 min (8 steps) on 16 vCPUs, summing to 65 min.", "Our DFT code, PBEsol single point for the elastic constants (36 atoms, 294 k-points, spin-polarised): 2.0 min on 16 vCPUs (Intel Xeon).", "Together these used 18 vCPU-hours."]}}